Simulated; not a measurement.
{"formula": "Cs3Pu2Br9", "space_group": "P-3m1", "property": "magnetic ground state among collinear orders", "method": {"name": "r²SCAN+U (U = 1 eV on Pu)", "program": "dft", "known_error": "Our tests don't give its error for the magnetic order of a compound of Np or Pu, and it can choose the wrong order, or give one to a crystal that really has none."}, "notes": ["The moments are spins alone, and a site's is that within a sphere whose radius is about 0.4 of its atom's shortest bond.", "The values with spin–orbit coupling rest on a further run, with no atom moved and the spins started along c. All the others leave it out. A small change in an actinide's spin doesn't show that the coupling matters little.", "The moments on plutonium are the spins alone, without the orbital moment, which opposes the spin and is usually as large or larger. The real moments on plutonium, and their order, may be quite different, or they may vanish. With five 5f electrons plutonium's real moment is about 1 μB at most, and with six it is zero, so a larger spin here doesn't mean a larger real moment.", "With spin–orbit coupling a gap in r²SCAN+U is usually too narrow, so it needn't be nearer the real one than the gap without."], "caution": "Some of these results are doubtful; see the notes after them.", "values": {"magnetic_order": "antiferromagnetic", "kind_of_order_is_decided_in_this_method": true, "net_moment_μB_per_formula_unit": 0.0, "site_moments_μB": {"Pu": [4.76, -4.76]}, "with_spin_orbit": {"sizes_of_spin_moments_μB": {"Pu": 4.59}}, "without_it_on_the_same_k_points": {"sizes_of_spin_moments_μB": {"Pu": 4.76}}, "list_of_orders": [{"order": "the ground state's order (spins opposed in all of the Pu–Pu pairs at 5.91 Å, none at 5.97 Å and all at 7.89 Å)", "energy_meV_per_magnetic_atom": -2.6}, {"order": "spins opposed in all of the Pu–Pu pairs at 5.91 Å, none at 5.97 Å and none at 7.89 Å", "energy_meV_per_magnetic_atom": -2.5}, {"order": "spins opposed in all of the Pu–Pu pairs at 5.91 Å, all at 5.97 Å and none at 7.89 Å", "energy_meV_per_magnetic_atom": -2.0}, {"order": "spins opposed in all of the Pu–Pu pairs at 5.91 Å, all at 5.97 Å and all at 7.89 Å", "energy_meV_per_magnetic_atom": -2.0}, {"order": "parallel spins", "energy_meV_per_magnetic_atom": 0}]}, "structure": {"cell": {"a": 8.027, "c": 10.081}, "sites": [["Cs", "1a", 0, 0, 0], ["Cs", "2d", "1/3", "2/3", 0.3583], ["Pu", "2d", "1/3", "2/3", 0.8165], ["Br", "3e", 0.5, 0, 0], ["Br", "6i", 0.1643, 0.8357, 0.6693]], "relaxed_in": "r²SCAN+U (U = 1 eV on Pu)", "starting_structure": "a calculated one, made by putting other elements into a structure from the Materials Project or the Crystallography Open Database and relaxing it with the learned potential PET-OMat"}, "ground_state": {"method": "r²SCAN+U", "program": "dft", "energy_above_hull_meV_per_atom": 24}, "notes_on_the_results": {"notes": ["By their coarse meshes of k-points, the list's energies can be several meV off.", "Another structure of this formula, one from Alexandria in space group R-3c, lies 13 meV per atom below the crystal.", "Spins are opposed in 2/3 of the Pu–Pu pairs at 5.93 Å and in 1/3 at 7.89 Å. The spins form (101) layers 1.7 to 4.0 Å apart, two up and two down. The pairs that Br bridges at over 140° are Pu–Br–Pu at 5.93 Å (180°), 2/3 opposed.", "This is the lowest state found from 12 collinear starts. The list's distances and energies, per Pu, are from rougher runs with fewer k-points, on the structure relaxed from parallel spins. With the full k-points, and relaxed only where that promised a gain, this state lies 2.6 meV per Pu below parallel spins. Relaxing this order promised next to no gain, so its structure is the one to which the parallel start relaxed. The list leaves out further states, from −1.3 up.", "An order of the f orbitals strains the crystal by up to 0.3% and shifts atoms by up to 0.05 Å, which is averaged out in the structure that is given. Before that averaging, Pu has 6 Br at 2.78 to 2.99 Å.", "The electrons with a U may settle in several states, and this is the lowest that a search found in this cell. The orbitals with a U have less symmetry than the starting structure, and the atoms were free to follow. A run that starts from free atoms' orbitals, with high parallel spins, ends instead in another insulating state. That lies 7 meV per atom above the lowest state that a search of the orbitals finds, with both on a starting guess that a learned potential had relaxed and DFT hadn't."]}}